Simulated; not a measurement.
{"formula": "Ti2Rh5Sn", "space_group": "Pbam", "property": "optical response and colour of a metal", "method": {"name": "r²SCAN", "program": "dft", "known_error": "In our tests on 21 metals, its reflectance near 633 nm missed the measured one by 4 percentage points in the median, but by 19 to 28 in copper, TiN and AuAl₂, and in an earlier test by 38 in VN."}, "notes": ["The spectrum is that of independent particles, without local fields or spin–orbit coupling. The free electrons' damping isn't calculated, but taken as 0.1 eV. The transitions between bands are smeared by 0.1 eV, and their lifetimes, which would smooth peaks and dips, are left out.", "A reflectance is a flat surface's at normal incidence, and the colour is that of its mirror reflection in daylight. They and ε are means over polarisations. The film is free-standing and has that mean ε, and the sunlight is AM1.5G. The sphere is far smaller than the wavelength, and a value for a range is a mean over photon energy.", "The lowest plasmon is taken as the first energy at which ε₁ rises through zero with an ε₂ under 2, or under 5 if that zero is sharp. The strongest peak of energy loss can lie far higher. Over 8 eV ε₁ often grazes zero, so the plasmon can be many eV wide, and another zero could have counted. Its energy hasn't been tested against measurement."], "structure": {"cell": {"a": 5.464, "b": 10.813, "c": 3.997}, "sites": [["Ti", "4g", 0.183, 0.1427, 0], ["Rh", "2b", 0, 0, 0.5], ["Rh", "4g", 0.2179, 0.3796, 0], ["Rh", "4h", 0.0507, 0.7489, 0.5], ["Sn", "2d", 0, 0.5, 0.5]], "relaxed_in": "r²SCAN", "starting_structure": "a calculated one from the Alexandria database"}, "values": {"unscreened_plasma_energy_of_free_electrons_eV": 2.79, "least_unscreened_plasma_energy_over_polarisations_eV": 1.95, "polarisation_of_plasmon_and_onset": "along c", "lowest_plasmon_eV": 20.68, "interband_onset_eV": null, "reflectance_percent": {"450 nm": 64, "550 nm": 61, "633 nm": 60, "650 nm": 60}, "permittivity_at_633_nm": {"ε1": 17, "ε2": 40}, "interband_ε2": {"0.5 eV": 31, "0.75 eV": 27, "1 eV": 35, "1.25 eV": 32, "1.5 eV": 32, "2 eV": 39, "3 eV": 32, "5 eV": 8.6}, "colour_CIELAB": {"L*": 82, "a*": 0, "b*": -3, "C*": 3}, "sunlight_absorbed_by_an_opaque_piece_percent": 40, "daylight_through_a_10_nm_film_percent": 10, "width_of_hyperbolic_range_eV": 0.0, "absorption_of_a_small_sphere_in_water_um2_per_um3": {"400 to 700 nm": 6.5, "700 to 1350 nm": 2.6}, "mean_interband_ε2_from_800_to_2500_nm": 31}, "ground_state": {"method": "r²SCAN", "program": "dft", "energy_above_hull_meV_per_atom": 0, "magnetic_order": "none"}, "notes_on_the_results": {"notes": ["The free electrons' plasma energy is 2.79 eV (2.8 along a, 2.0 along b and 3.4 along c). The plasmon is given for light polarised along c, where the crystal conducts best. That polarisation's ε₁ first rises through zero at 0.47 eV, but with an ε₂ of 47 that is too damped to count as a plasmon. The lowest zero that is sharp, or has little loss, is the plasmon at 20.68 eV.", "Up to 8 eV, the mean ε₂ of the transitions between bands has a local peak of 40 at 2.3 eV. For light polarised along c, the ε₂ of the transitions between bands is already over 1 at 0.3 eV, the lowest energy that is looked at, so no onset is given. A clear window, in which it stays under 1 just above the plasmon, is looked for only where the plasmon lies under 5 eV.", "At 633 nm, depending on the polarisation, it reflects 62% along a, 60% along b and 59% along c, a contrast of 3 points.", "The absorption of a small sphere of it in water has no strong, clear peak between 0.5 and 5 eV, but rises to 59 μm² per μm³ by 5 eV. The sphere's plasmon needs ε₁ near −3.5 and a small ε₂.", "From 2.42 eV to 2.71 eV, ε₁ is negative for one polarisation and positive for another, and that is the widest of several such stretches. But to count as hyperbolic it has to be larger in size than ε₂ in both, and no such range is 0.05 eV wide. Within that stretch it comes nearest at 2.66 eV, where ε is −1.8 + 34i along a, 2.5 + 43i along b and −1.2 + 39i along c."]}, "run_times": {"this_property": ["r²SCAN single point with independent-particle optics (16 atoms, 240 k-points, 120-point k-mesh for the optics, 267 bands, k·p interpolation between the k-points): 4.8 min on 4 vCPUs (AMD EPYC)."]}}